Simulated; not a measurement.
{"formula": "C14H13BClF2N3O", "space_group": "P-1", "property": "refractive index and optical absorption", "method": {"name": "r²SCAN+rVV10 by independent particles, moved to HSE06's gap, without excitons, local fields, phonons or spin–orbit coupling", "program": "dft", "known_error": "In our tests on three crystals of molecules or rare-gas atoms the refractive index was 6 to 9% too high, partly because their relaxed cells are denser than the measured ones."}, "notes": ["Local fields, which are strong in a molecule or a molecular ion, would lower the index most along its bonds, and can halve the birefringence, though they hardly changed a carbonate's.", "The onsets rest on HSE06's gap, which is too narrow in such crystals, and leave out excitons, which lower a real edge and so take back much of that error, or reverse it. In our two tests, that gap lay 0.3 and 0.4 eV above the measured edge of absorption.", "Coordinates of k are in the reciprocal axes of the conventional cell."], "caution": "The crystal's structure or ground state is in some doubt; see the notes after the results.", "values": {"refractive_index_at_long_wavelengths": 2.02, "electronic_permittivity": 4.1, "refractive_index_at_589_nm": 2.53, "refractive_index_at_589_nm_by_polarisation": {"at 47° from b": 1.57, "at 23° from a": 1.9, "at 40° from c": 3.63}, "birefringence_at_long_wavelengths": 1.041, "birefringence_at_589_nm": 2.061, "abbe_number": null, "onset_of_direct_absorption_at_1_per_μm_eV": 2.32, "onset_above_band_gap_eV": 0.11, "onset_of_direct_absorption_at_10_per_μm_eV": 2.42, "direct_absorption_at_589_nm_per_μm": 0, "efficiency_of_an_ideal_solar_cell_0.5_μm_thick_by_direct_absorption_percent": 14.9}, "structure": {"cell": {"a": 6.427, "b": 9.71, "c": 10.654, "alpha": 86.55, "beta": 80.08, "gamma": 88.62}, "sites": [["C", "2i", 0.0588, 0.2441, 0.4687], ["C", "2i", 0.0742, 0.342, 0.5574], ["C", "2i", 0.0797, 0.3339, 0.0657], ["C", "2i", 0.0839, 0.5319, 0.2511], ["C", "2i", 0.1016, 0.5388, 0.757], ["C", "2i", 0.1047, 0.6354, 0.8458], ["C", "2i", 0.0916, 0.6315, 0.3451], ["C", "2i", 0.1143, 0.8319, 0.0302], ["C", "2i", 0.147, 0.9147, 0.6132], ["C", "2i", 0.1922, 0.1085, 0.2938], ["C", "2i", 0.2289, 0.2054, 0.3748], ["C", "2i", 0.2615, 0.2203, 0.879], ["C", "2i", 0.2674, 0.4028, 0.0759], ["C", "2i", 0.2681, 0.498, 0.1661], ["H", "2i", 0.0832, 0.8995, 0.1089], ["H", "2i", 0.1658, 0.894, 0.9415], ["H", "2i", 0.2218, 0.3953, 0.5482], ["H", "2i", 0.2465, 0.5187, 0.6919], ["H", "2i", 0.2245, 0.1461, 0.8139], ["H", "2i", 0.2429, 0.7606, 0.0469], ["H", "2i", 0.2513, 0.6868, 0.8488], ["H", "2i", 0.3005, 0.9618, 0.6054], ["H", "2i", 0.3082, 0.3162, 0.8232], ["H", "2i", 0.3805, 0.2531, 0.3687], ["H", "2i", 0.3962, 0.181, 0.9211], ["H", "2i", 0.4134, 0.379, 0.0135], ["H", "2i", 0.4144, 0.547, 0.1741], ["B", "2i", 0.3329, 0.7581, 0.4438], ["O", "2i", 0.2713, 0.6999, 0.3332], ["N", "2i", 0.0073, 0.0447, 0.2984], ["N", "2i", 0.077, 0.2416, 0.9758], ["N", "2i", 0.1315, 0.8186, 0.5301], ["Cl", "2i", 0.3959, 0.0625, 0.1748], ["F", "2i", 0.4151, 0.6529, 0.5175], ["F", "2i", 0.4787, 0.8609, 0.4067]], "relaxed_in": "r²SCAN+rVV10", "starting_structure": "a measured one from the Crystallography Open Database"}, "ground_state": {"method": "r²SCAN+rVV10", "program": "dft", "energy_above_hull_meV_per_atom": 240, "magnetic_order": "none"}, "notes_on_the_results": {"notes": ["Every transition is moved up by 0.53 eV, which makes the least direct gap 2.31 eV, as in HSE06. The band gap in HSE06 is 2.21 eV, and without phonons nothing is absorbed between the two.", "The transition across r²SCAN+rVV10's least direct gap, at the zone-boundary point k = (0, 0, 0.5), is forbidden or nearly so: its Kane energy 2|p|²/m is under 0.01 eV. The first transition at that point whose mean Kane energy is 1 eV or more lies 0.26 eV higher.", "Some polarisation reaches 1 per μm at 2.31 eV, and each has done so by 3.82 eV. But they don't all reach it at once until 4.19 eV.", "Up to 9 eV, the mean ε₂, smoothed by 0.1 eV, has 8 peaks, of which the lowest in energy and the most prominent are 12 at 2.6 eV, 1.2 at 4.2 eV, 2.3 at 5.8 eV and 2.2 at 6.7 eV.", "The mean index rises by 1.3237 from 656 to 486 nm, for an Abbe number of 1.2, which doesn't count, since the crystal absorbs at or near those wavelengths.", "Sunlight (AM1.5G) offers 10.5 mA/cm² above the band gap of 2.21 eV, of which a film 500 nm thick on a mirror, with no reflection at its front, absorbs 8.5 by direct transitions. With only the radiative loss of a perfect absorber with that gap, a film's efficiency would be 14.9%.", "The remaining notes are on the crystal's structure and ground state.", "Its volume ends 9% smaller than in the measured structure from which it began. The calculation leaves out thermal and zero-point expansion.", "In our tests on crystals of molecules, so narrow a gap in r²SCAN+rVV10 was typically 25 to 40% narrower than HSE06's, which may itself be too narrow."]}, "run_times": {"this_property": ["HSE06 single point with band energies (70 atoms, 18 k-points, bands at 6 k-points): 37 s on 32 vCPUs (Intel Xeon).", "r²SCAN+rVV10 single point with independent-particle optics (70 atoms, 32 k-points, 277 bands, k·p interpolation between the k-points): 85 s on 16 vCPUs (Intel Xeon).", "r²SCAN+rVV10 single point with independent-particle optics (70 atoms, 32 k-points, 1 k-point for the optics, 90 empty bands): 50 s on 16 vCPUs (Intel Xeon).", "Together these used 56 vCPU-minutes."]}}